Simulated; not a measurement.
{"series": "β-Hydride elimination from iBu in MH(iBu), in the gas", "what_changes": "the central atom, M", "about": "These values are gathered from the members' own records, and the series may have further members that aren't given here. A pair of members is compared in the methods that have both. The methods disagree on it if two put it in opposite orders, each by more than any stated margin, and it's otherwise too close to tell if one is within that margin. Signs are counted likewise. A percentage is null where the mean size is within the margin. Agreement between methods doesn't show that they're right.", "quantities": [{"quantity": "the reaction's enthalpy at 298 K, in kJ/mol", "methods_and_checks": ["Single points, in Gaussian bases, on PBE0-D3(BJ) structures, with shared vibrational and spin–orbit terms. CCSD(T) is in a triple-zeta basis, with MP2's correction to quadruple zeta. A member may never have been made. The check that follows covers only the members that are marked as within it. On 16 measured enthalpies of reductive elimination (of H2, CH4, SiH4 or a halogen, mostly from groups 13 and 14), ωB97M-V is off by a mean of 11 kJ/mol (3.7%), and passes the marks that were set beforehand."], "members": [{"member": "ZnH(iBu)", "ωB97M-V": 86.8, "PBE0-D3(BJ)": 97.5, "r²SCAN-D4": 90.9, "ωB97M(2)": 93.7, "CCSD(T)": 100.8}, {"member": "SeH(iBu)", "ωB97M-V": 66.0, "PBE0-D3(BJ)": 76.3, "r²SCAN-D4": 66.4, "ωB97M(2)": 69.9, "CCSD(T)": 67.0}, {"member": "TeH(iBu)", "note": "In ωB97M-V, the saddle is a mixture of spins (⟨S²⟩ is 1.00, against 0.00 for a pure singlet), and its energy isn't corrected for that. Its own record has more doubts.", "ωB97M-V": 73.4, "PBE0-D3(BJ)": 84.4, "r²SCAN-D4": 74.1, "ωB97M(2)": 77.5, "CCSD(T)": 76.2}], "agreement": {"margin": 4.0, "all methods": {"on_each_member's_sign": {"agree": 3, "disagree": 0}, "on_each_pair's_order": {"agree": 3, "disagree": 0}}, "PBE0-D3(BJ) against ωB97M-V": {"on_each_member's_sign": {"agree": 3, "disagree": 0}, "on_each_pair's_order": {"agree": 3, "disagree": 0}, "mean_difference": 10.7, "mean_absolute_difference_as_percent_of_the_mean_size": 14.1, "mean_absolute_difference_in_changes_between_members_as_percent_of_their_mean_size": 3.4}, "r²SCAN-D4 against ωB97M-V": {"on_each_member's_sign": {"agree": 3, "disagree": 0}, "on_each_pair's_order": {"agree": 3, "disagree": 0}, "mean_difference": 1.73, "mean_absolute_difference_as_percent_of_the_mean_size": 2.3, "mean_absolute_difference_in_changes_between_members_as_percent_of_their_mean_size": 17.8}, "ωB97M(2) against ωB97M-V": {"on_each_member's_sign": {"agree": 3, "disagree": 0}, "on_each_pair's_order": {"agree": 3, "disagree": 0}, "mean_difference": 4.97, "mean_absolute_difference_as_percent_of_the_mean_size": 6.6, "mean_absolute_difference_in_changes_between_members_as_percent_of_their_mean_size": 14.4}, "CCSD(T) against ωB97M-V": {"on_each_member's_sign": {"agree": 3, "disagree": 0}, "on_each_pair's_order": {"agree": 3, "disagree": 0}, "mean_difference": 5.93, "mean_absolute_difference_as_percent_of_the_mean_size": 7.9, "mean_absolute_difference_in_changes_between_members_as_percent_of_their_mean_size": 62.5}}}, {"quantity": "the saddle point's enthalpy over the separate reactants at 298 K, in kJ/mol", "methods_and_checks": ["Single points, in Gaussian bases, on PBE0-D3(BJ) structures, with shared vibrational and spin–orbit terms. CCSD(T) is in a triple-zeta basis, with MP2's correction to quadruple zeta. A member may never have been made. The check that follows covers only the members that are marked as within it. A check on 9 measured activation energies (of β-hydride elimination from alkyls of B, Al and Ga, and of the decay of SiH4, Si2H6 and GeH4) missed its marks, as only 5 gave a saddle in PBE0. With ωB97M-V added for such saddles, 9 of the same cases give one, and ωB97M-V is off by a mean of 10 kJ/mol (6.3%), and most on Si2H6, whose saddle lies under its products. Its changes between like molecules are 83% off, and too few are clear for a verdict."], "members": [{"member": "ZnH(iBu)", "ωB97M-V": 168.4, "PBE0-D3(BJ)": 164.3, "r²SCAN-D4": 149.2, "ωB97M(2)": 169.4, "CCSD(T)": 166.9}, {"member": "SeH(iBu)", "ωB97M-V": 272.7, "PBE0-D3(BJ)": 253.0, "r²SCAN-D4": 237.5, "ωB97M(2)": 274.7, "CCSD(T)": 268.2}, {"member": "TeH(iBu)", "note": "In ωB97M-V, the saddle is a mixture of spins (⟨S²⟩ is 1.00, against 0.00 for a pure singlet), and its energy isn't corrected for that. Its own record has more doubts.", "ωB97M-V": 209.2, "PBE0-D3(BJ)": 205.5, "r²SCAN-D4": 186.3, "ωB97M(2)": 221.5}], "agreement": {"margin": 4.0, "all methods": {"on_each_member's_sign": {"agree": 3, "disagree": 0}, "on_each_pair's_order": {"agree": 3, "disagree": 0}}, "PBE0-D3(BJ) against ωB97M-V": {"on_each_member's_sign": {"agree": 3, "disagree": 0}, "on_each_pair's_order": {"agree": 3, "disagree": 0}, "mean_difference": -9.17, "mean_absolute_difference_as_percent_of_the_mean_size": 4.2, "mean_absolute_difference_in_changes_between_members_as_percent_of_their_mean_size": 15.3}, "r²SCAN-D4 against ωB97M-V": {"on_each_member's_sign": {"agree": 3, "disagree": 0}, "on_each_pair's_order": {"agree": 3, "disagree": 0}, "mean_difference": -25.8, "mean_absolute_difference_as_percent_of_the_mean_size": 11.9, "mean_absolute_difference_in_changes_between_members_as_percent_of_their_mean_size": 15.3}, "ωB97M(2) against ωB97M-V": {"on_each_member's_sign": {"agree": 3, "disagree": 0}, "on_each_pair's_order": {"agree": 3, "disagree": 0}, "mean_difference": 5.1, "mean_absolute_difference_as_percent_of_the_mean_size": 2.4, "mean_absolute_difference_in_changes_between_members_as_percent_of_their_mean_size": 10.8}, "CCSD(T) against ωB97M-V": {"on_each_member's_sign": {"agree": 2, "disagree": 0}, "on_each_pair's_order": {"agree": 1, "disagree": 0}, "mean_difference": -3.0, "mean_absolute_difference_as_percent_of_the_mean_size": 1.4, "mean_absolute_difference_in_changes_between_members_as_percent_of_their_mean_size": 2.9}}}]}